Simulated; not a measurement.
{"fragment": "SiBr3CH3", "formula": "SiCH3Br3", "face": "NbSi₂(10-12)", "about": "Part of a network of reactions for the thermal atomic layer deposition of NbSi2 on itself. The slab was cut from the crystal at rev-vdW-DF2's lattice (a = 4.810, c = 6.607 Å), and is 7.6 Å thick, with its lowest 52% of atoms held and Si outermost. In rev-vdW-DF2 it had the lowest surface energy, by only 1 to 3%, of 24 endings of 6 low-index faces that aren't polar, each in its smallest cell, at chemical potentials midway between those of the film's equilibria with its two neighbouring solids. In rev-vdW-DF2's tests of this slab with Cl, CO and an adatom, a finer k-mesh than the energies' moved an energy of adsorption by up to 0.006 eV (0.5%), a wider cell (where the site was the same) by 0.01 eV (1.0%), and more held layers by 0.03 eV (2.5%), where the percentages are of those energies' mean size.", "method": "Plane-wave PAW DFT. rev-vdW-DF2 made the structures and vibrations, from starts that learned potentials proposed, and r²SCAN+rVV10, optB88-vdW and RPBE are single points on those structures. optB88-vdW is close kin to rev-vdW-DF2, so their agreement shows little, and RPBE has no dispersion, so it binds large fragments too weakly. A star marks what is adsorbed. Each fragment is alone in its cell on a clean face, where a film that grows is crowded and rough. Energies are electronic, with no zero-point energy unless they say so. The slab is Nb27Si60, with its lowest 45 atoms held, in a cell of 1.53 nm² by 27.5 Å, with a dipole correction. Its k-mesh is 2×2 shifted for structures and 3×3 shifted for energies, which are extrapolated from a Gaussian smearing of 0.2 eV. Each energy had a search for lower electronic states. rev-vdW-DF2's also tested for a magnet, and the other methods have spin only where it found one. Free molecules and solids were relaxed in rev-vdW-DF2 too, in cells and meshes of their own, and each method has one cutoff for them and the slab. Atoms count as bonded within 1.22 times the sum of their covalent radii plus 0.1 Å, and hollows of different stacking aren't told apart. Wavenumbers are with the slab held still, so by the reduced mass the stretch of a bond to one of its atoms is too low, by up to about half where that atom is much the lighter.", "search": "The learned potential PET-MAD relaxed 112 starts, which were made by bringing the free molecule down onto the face, so a form that lies behind a barrier isn't among them. It then tried 96 changes to the lowest. Another learned potential relaxed 144 more starts. DFT relaxed 5 of the proposed structures.", "known_errors": ["Against 9 binding energies of H, O and small molecules on Ru, Rh and Ir, derived from measurements, the mean absolute error was 0.33 eV (29% of the mean size) in rev-vdW-DF2, 0.49 (43%) in r²SCAN+rVV10, 0.33 (29%) in optB88-vdW and 0.29 (25%) in RPBE. In rev-vdW-DF2, all of them were too strong. RPBE's error is mostly that of NH₃ and two alkanes, which it binds too weakly or not at all. In rev-vdW-DF2, 7 differences between them of over 0.2 eV (0.61 on average) were 25% off, and 100% had the right sign. So rev-vdW-DF2 missed our pass mark (0.2 eV and 25%, with differences under 50% off and 85% right in sign). Trends between faces are barely tested. No measured case had a halogen, a precursor or a large ligand, or was on Mo or a compound.", "A random 75 early fragments were searched again, about three times as hard and from another seed. In rev-vdW-DF2 that found a state over 0.1 eV lower (3% of a mean formation energy) in 6 of them, by at most 0.8 eV. The larger ones among them had had about 50 to 65 starts on PET-MAD, where later ones have 112."], "adsorption_energy_eV": {"reaction": "SiBr3CH3(g) → SiBr3CH3*", "rev-vdW-DF2": -0.49, "r²SCAN+rVV10": -0.5, "optB88-vdW": -0.56, "RPBE": 0.37, "range": "0.93 eV, 194% of their mean size (0.07 eV without RPBE)", "signs": "differ, but only by RPBE's"}, "formation_energy_eV": {"reaction": "CH4(g) + SiH4(g) + 3 HBr(g) → SiBr3CH3* + 4 H2(g)", "rev-vdW-DF2": -2.74, "r²SCAN+rVV10": -2.86, "optB88-vdW": -2.88, "RPBE": -1.49, "range": "1.39 eV, 56% of their mean size (0.14 eV without RPBE)", "signs": "agree"}, "desorption": {"about": "Whole, by detailed balance with an ideal gas, assuming that every collision sticks with no barrier, on 15 sites a nm². It may react sooner. The adsorbate's atoms vibrate harmonically on a rigid slab, with imaginary modes and those under 50 cm⁻¹ raised to that, which understates the entropy of what is loosely bound.", "°C": [200, 300, 400], "rev-vdW-DF2_zero_point_change_on_adsorbing_eV": 0.01, "free_energy_of_adsorption_at_10_Pa_eV": {"rev-vdW-DF2": [0.81, 1.07, 1.32], "r²SCAN+rVV10": [0.8, 1.05, 1.31], "optB88-vdW": [0.74, 0.99, 1.25]}, "log10_rate_constant_per_s": {"rev-vdW-DF2": [12.3, 13.0, 13.5], "r²SCAN+rVV10": [12.2, 12.9, 13.4], "optB88-vdW": [11.5, 12.4, 12.9], "range": [0.8, 0.6, 0.6]}, "unbound_at_this_structure_or_too_weakly_bound_for_a_rate_in": ["RPBE"]}, "in_rev-vdW-DF2": {"bonded": "Br to 1 Nb", "bonds_to_the_slab_Å": {"Br8–Nb(s)": [3.09]}, "own_bonds_Å": {"C1–H2": 1.1, "C1–H3": 1.1, "C1–H4": 1.1, "C1–Si5": 1.85, "Si5–Br6": 2.23, "Si5–Br7": 2.22, "Si5–Br8": 2.27}, "bader_charge_e": -0.01, "bader_charges_e": {"C1": -0.76, "H2": 0.05, "H3": 0.05, "H4": 0.05, "Si5": 2.53, "Br6": -0.64, "Br7": -0.64, "Br8": -0.64}, "work_function_eV": {"clean": 4.98, "with_it": 4.59}, "d_band_centre_of_the_bonded_atoms_when_clean_eV": 0.64, "largest_move_of_a_slab_atom_Å": 0.09, "wavenumbers_cm-1": "15 17 26 35 37 55 99 104 144 166 176 180 292 405 443 721 778 784 1232 1381 1386 2936 3016 3033", "poses_and_their_eV_above_it_on_the_structures_mesh": [["Br to 1 Nb", 0.0], ["Br to 1 Nb", 0.04]], "structure_Å": "C1 0.00 0.00 3.03; H2 -1.06 0.25 3.20; H3 0.26 -0.90 3.62; H4 0.15 -0.22 1.96; Si5 1.08 1.40 3.56; Br6 3.24 0.92 3.23; Br7 0.78 1.92 5.70; Br8 0.59 3.29 2.38; Nb(s) 0.63 2.79 -0.67"}, "run_times": ["a search for a fragment's poses with the learned potential PET-MAD (95 atoms): 889 s on 16 vCPUs (Intel Xeon).", "relaxations with a learned potential, and not DFT (95 atoms): 23 s on one shared H100.", "rev-vdW-DF2 relaxation of a slab, 6 runs (87 to 95 atoms): 33 to 477 s each on 16 vCPUs (AMD EPYC, Intel Xeon).", "rev-vdW-DF2 single point on a slab, with a search for lower electronic states, 3 runs (87 to 95 atoms): 26 to 355 s each on 16 vCPUs (AMD EPYC).", "r²SCAN+rVV10 single point on a slab, with a search for lower electronic states, 2 runs (87 to 95 atoms): 167 to 177 s each on 16 vCPUs (AMD EPYC).", "optB88-vdW single point on a slab, with a search for lower electronic states, 2 runs (87 to 95 atoms): 63 to 74 s each on 16 vCPUs (AMD EPYC).", "RPBE single point on a slab, with a search for lower electronic states, 2 runs (87 to 95 atoms): 49 to 74 s each on 16 vCPUs (AMD EPYC).", "rev-vdW-DF2 force constants of an adsorbate by finite differences in the DFT code, 2 runs (95 atoms): 307 to 463 s each on 16 vCPUs (AMD EPYC)."]}